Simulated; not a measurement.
{"formula": "Cs2LiCrI6", "space_group": "P-3m1", "property": "electric field gradients and quadrupole couplings", "method": {"name": "r²SCAN+U+rVV10 (U = 1 eV on Cr)", "program": "dft", "known_error": "In our tests on 74 crystals, none a known magnet or with a U, 83 quadrupole couplings lay typically 10% from the measured ones, but small ones can be far off, and in four salts with nearly degenerate d orbitals Fe's Mössbauer splittings were mostly 1.6 to 3 times too large."}, "notes": ["The gradients are for atoms at rest. Vzz is the tensor's principal value of largest size. A coupling is the size of eQVzz/h, for the isotope's tabulated quadrupole moment Q (Stone, IAEA, INDC(NDS)-0833, 2021).", "Spin–orbit coupling is left out, which can move the gradients at and beside I. In our tests it moved some heavy elements' by next to nothing, and Bi's in Bi₂Se₃ by over half.", "The gradients are those of the magnetic state, whose order, uneven filling of the orbitals or slight distortion can give a site a gradient or an asymmetry that the structure's symmetry forbids. Where it makes a site's atoms differ, the largest is given. An NQR line leaves out the hyperfine field of that order, which would split it.", "The remaining notes are on the crystal's structure and ground state.", "In our tests on five chlorides and bromides, the gap in r²SCAN with a U was up to 1.5 eV too narrow.", "r²SCAN+U+rVV10 can choose the wrong magnetic order, or give one to a crystal that really has none."], "values": {"sites": {"Cs": {"Vzz_1e21_V_per_m2": 3.18, "asymmetry": 0.0, "isotope": "133Cs", "quadrupole_coupling_size_MHz": 0.263, "highest_NQR_line_MHz": 0.056}, "Li": {"Vzz_1e21_V_per_m2": 0.016, "asymmetry": 0.01, "isotope": "7Li", "quadrupole_coupling_size_MHz": 0.016, "highest_NQR_line_MHz": 0.008}, "Cr": {"Vzz_1e21_V_per_m2": 0.048, "asymmetry": 0.57, "isotope": "53Cr", "quadrupole_coupling_size_MHz": 0.173, "highest_NQR_line_MHz": 0.091}, "I": {"Vzz_1e21_V_per_m2": 37.8, "asymmetry": 0.18, "Vzz_axis": "towards a neighbouring Cr", "isotope": "127I", "quadrupole_coupling_size_MHz": 629, "highest_NQR_line_MHz": 188}}}, "structure": {"cell": {"a": 8.036, "c": 6.849}, "sites": [["Cs", "2d", "1/3", "2/3", 0.2556], ["Li", "1a", 0, 0, 0], ["Cr", "1b", 0, 0, 0.5], ["I", "6i", 0.1626, 0.8374, 0.7326]], "relaxed_in": "r²SCAN+U+rVV10 (U = 1 eV on Cr)", "starting_structure": "a calculated one, made by putting other elements into a structure from the Materials Project or the Crystallography Open Database and relaxing it with the learned potential PET-OMat"}, "ground_state": {"method": "r²SCAN+U+rVV10", "program": "dft", "energy_above_hull_meV_per_atom": 0, "magnetic_order": "antiferromagnetic"}, "notes_on_the_results": {"notes": ["By Löwdin's projections, I's p orbital along the axis of Vzz holds 1.64 electrons, and the two across it 1.86 each on average. These counts move charge from anions to cations, so they compare only between sites with like neighbours, and to about 0.03 electron. In our tests such counts followed large changes of a gradient, but not always those of about 10%."]}, "run_times": {"this_property": ["r²SCAN+U+rVV10 single point with electric field gradients (20 atoms, 72 k-points, spin-polarised): 45 s on 16 vCPUs (AMD EPYC).", "r²SCAN+U+rVV10 single point (20 atoms, 72 k-points, spin-polarised): 2.3 min on 16 vCPUs (Intel Xeon).", "Together these used 48 vCPU-minutes."]}}